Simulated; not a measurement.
{"formula": "EuPdTl2", "space_group": "Cmcm", "property": "surface energy and work function", "of": {"face": "(1 0 0)", "termination": "EuPdTl2, with EuPdTl2 at 2.24 Å beneath it as cut"}, "method": {"name": "r²SCAN on a slab", "program": "dft", "known_error": "In our r²SCAN tests on four faces of Fe and Ni, work functions were 0.25 to 1.0 eV too low, and Fe's mean surface energy matched measurement; other magnets' are untested."}, "notes": ["The slab was started in the crystal's magnetic order, and no other was tried at the face.", "The surface stress is rough: in our test on one face of a metal, it went from 0.8 to 1.9 N/m with the mesh and the thickness.", "The moments are sizes, for each element's outermost atoms, however deep those lie. Each is within a sphere whose radius is about 0.4 of its atom's shortest bond, so a change in that bond at the face changes the value by that alone.", "The cut breaks 17.9 Eu–Tl (3.42 to 3.61 Å), 9.0 Pd–Tl (2.88 Å), 4.5 Eu–Pd (3.25 Å) and 4.5 Tl–Tl (3.32 Å) bonds per nm², for the two new faces together.", "The slab is bare and stoichiometric. A learned potential (PET-OMat) chose its cut and starting positions, from which r²SCAN relaxed it. A reconstruction may have been missed, and no other thickness was tried.", "The values leave out spin–orbit coupling.", "The remaining notes are on the crystal's structure and ground state.", "r²SCAN puts Eu's filled 4f levels too high, which narrows the gap of a compound of divalent Eu or closes it, and its volume can be 5% too small.", "r²SCAN can choose the wrong magnetic order in a metal."], "caution": "The crystal's structure or ground state is in some doubt; see the notes after the results.", "values": {"surface_energy_J_per_m2": 0.79, "work_function_eV": 3.49, "tensile_surface_stress_averaged_over_directions_N_per_m": 0.7, "outer_atoms_move_out_from_slab_middle_A": {"Eu": -0.19, "Pd": -0.16, "Tl": 0.11}, "moment_within_spheres_of_topmost_atoms_μB": {"Eu": 6.92}, "their_moment_within_spheres_in_the_crystal_μB": {"Eu": 6.85}}, "structure": {"cell": {"a": 4.473, "b": 10.915, "c": 8.168}, "sites": [["Eu", "4c", 0, 0.0676, 0.25], ["Pd", "4c", 0, 0.7834, 0.25], ["Tl", "8f", 0, 0.3562, 0.0497]], "relaxed_in": "r²SCAN", "starting_structure": "a measured one from the Crystallography Open Database", "slab": {"atoms": 40, "thickness_A": 11.2, "surface_cell": {"a": 8.17, "b": 10.92, "gamma": 90.0}}}, "ground_state": {"method": "r²SCAN", "program": "dft", "energy_above_hull_meV_per_atom": 0, "magnetic_order": "ferromagnetic", "kind_of_order_is_decided_in_this_method": false}, "notes_on_the_results": {"notes": ["The remaining notes are on the crystal's structure and ground state.", "The magnetic order is undecided, since the lowest states are too close to rank with confidence."]}, "run_times": {"this_property": ["The learned potential PET-OMat, first guess at the structure, which DFT may not use (8 atoms): 8 s on 4 vCPUs (AMD EPYC).", "The learned potential PET-OMat, screening and relaxations of candidate slabs, 3 runs (at most 96 atoms): from 17 s (1 face) to 2.2 min (14 faces) on 16 vCPUs (Intel Xeon), summing to 2.9 min.", "r²SCAN relaxation in a fixed cell, 3 runs (spin-polarised, cell with vacuum, 4 steps): from 37 s (16 atoms, 45 k-points) to 2.0 min (40 atoms, 20 k-points) on 16 vCPUs (AMD EPYC), summing to 3.3 min.", "r²SCAN single point, 6 runs (spin-polarised): from 29 s (16 atoms, 91 k-points, cell with vacuum) to 2.0 min (40 atoms, 35 k-points, cell with vacuum) on 16 vCPUs (AMD EPYC), summing to 6.0 min.", "Together these used 3.3 vCPU-hours.", "These runs were for 3 cuts of its faces together."]}}